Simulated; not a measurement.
{"formula": "Ti2CS", "space_group": "P6_3/mmc", "property": "relaxed structure and ground state", "method": {"name": "r²SCAN+rVV10", "program": "dft", "in_general": "The crystal is relaxed with density functional theory in a plane-wave PAW code, using r²SCAN+rVV10, with spin. That is r²SCAN, a meta-GGA functional, with the nonlocal rVV10 term for dispersion forces. DFT starts from a learned potential's guess (PET-MAD or PET-OMat) where that lies near the starting structure, and from the starting structure too where the guess goes far. A few collinear magnetic orders are tried wherever a moment survives, and the relaxation keeps the starting symmetry unless such an order lowers it. All this is at 0 K, for perfectly ordered crystals, without zero-point energy, spin–orbit coupling or a Hubbard U."}, "structure": {"cell": {"a": 3.195, "c": 11.199}, "sites": [["Ti", "4f", "1/3", "2/3", 0.5992], ["C", "2a", 0, 0, 0], ["S", "2c", "1/3", "2/3", 0.25]], "relaxed_in": "r²SCAN+rVV10", "starting_structure": "a measured one from the Crystallography Open Database", "before_relaxation": {"space_group": "P6_3/mmc", "cell": {"a": 3.21, "c": 11.2}, "sites": [["Ti", "4f", "1/3", "2/3", 0.599], ["C", "2a", 0, 0, 0], ["S", "2c", "1/3", "2/3", 0.25]]}}, "values": {"volume_Å3_per_atom": 12.38, "density_g_per_cm3": 4.69, "formation_energy_eV_per_atom": -1.466, "cohesive_energy_eV_per_atom": 6.62, "band_gap_eV": 0.0, "magnetic_order": "none"}, "measured": ["Measured at an unlisted temperature: a = 3.210 Å and c = 11.200 Å (Wyckoff, Crystal Structures, volume 1, 1963; COD 9008971). The relaxed volume is 0.9% smaller. In the measured cell, the relaxed fractional coordinates put every atom within 0.01 Å of its measured place."], "notes_on_the_results": {"notes": ["Relaxed Ti₂CS: space group P6_3/mmc, 8 atoms in the primitive cell, 12.38 Å³ per atom, 4.69 g/cm³", "Neighbours: Ti has 3 C at 2.15 Å, 3 S at 2.50 Å and 10 Ti (3 at 2.89, 6 at 3.20 and 1 at 3.38 Å) [TiC₃S₃ octahedron, angles 79 to 96°]. C has 6 Ti at 2.15 Å. S has 6 Ti at 2.50 Å.", "Formation energy: −1.466 eV per atom, from ω-Ti (space group P6/mmm, lower in r²SCAN+rVV10 than its usual form), graphite (space group P6_3/mmc) and orthorhombic S₈ (space group Fddd).", "Magnetism: no moments. No lower state came from starting with parallel spins.", "Band gap (r²SCAN+rVV10): none, so it is a metal. Its electrons could fill whole bands, but these overlap the next by at least 0.98 eV. The density of states at the Fermi level, averaged over about 0.1 eV, is 0.23 per eV per atom."]}, "run_times": {"this_calculation": ["r²SCAN+rVV10 single point, 5 runs (8 atoms): from 6 s (484 k-points, light settings) to 30 s (484 k-points, spin-polarised, light settings) on 4 vCPUs (Intel Xeon), summing to 74 s.", "r²SCAN+rVV10 relaxation (8 atoms, 576 k-points, 6 steps): 24 s on 16 vCPUs (Intel Xeon).", "r²SCAN+rVV10 single point with band energies (8 atoms, 576 k-points, bands at 204 k-points): 6 s on 16 vCPUs (Intel Xeon).", "Together these used 13 vCPU-minutes."]}}